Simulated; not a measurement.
{"material": "amorphous AlN", "defect": "Al vacancy", "method": "These results are calculated by density functional theory, in the hybrid HSE06 unless a key names another functional. The film is modelled by 6 periodic cells, with no surface, which were chosen from 12 for a low energy and a wide gap. First the learned potential PET-MAD-S 1.6 quenched them from the melt at about 100 K/ps, with springs to keep hot anions from pairing. r²SCAN then aged each by keeping whichever of over 100 local disturbances lowered it, and r²SCAN+rVV10 relaxed it to zero stress. Plain r²SCAN then relaxed its atoms once more. Each site is a random Al atom of a cell. The film only relaxes about the defect, and isn't melted or annealed with it. The search can move the defect by a bond or more, and to another place at each charge. Our plane-wave PAW DFT code relaxed each charge at fixed volume and spin, first in r²SCAN (500 eV) from distorted starts and from the neighbouring charges' structures, and then in HSE06 (450 eV) from the best of those, at the k-point (¼, ¼, ¼), with Γ too for the band edges. Spin–orbit coupling and zero-point motion are left out. Charged cells have Kumagai and Oba's correction, and vertical levels that of Gake et al., both in our own code, with the film's dielectric constants from perturbation theory in r²SCAN, at Γ in one to three of its cells.", "known_error": "In our tests, mostly on vacancies, H and main-group guests in oxides and nitrides, a site's thermodynamic level in HSE06 moved by 0.05 eV in VASP at the same structures (root mean square), by 0.2 in a cell four times as large, and by 0.2 with 60% more starts, which moved a mean of six sites by 0.1. Most hardly moved, and a few by 1 eV or more. Those starts moved HSE06's vertical levels by 0.4 eV, and formation energies in both HSE06 and r²SCAN by 0.2, apart from two sites in Si₃N₄. Where we compared them, HSE06's gaps of such cells lay from about 1.5 eV under measured ones (SiO₂ and AlN) to about 1 over (Nb₂O₅), so whether a level near an edge is in a real film's gap isn't settled.", "check_against_measurements": "We found no measured level of an identified defect in an amorphous nitride. In HSE06, eleven vertical levels in amorphous oxides were 0.9 eV from measured absorption, photoemission and detrapping energies (root mean square), which misses our bar of 0.6, though an absorption also has the attraction that these leave out. The error in a change was 1.2 eV, against 2.1 for predicting none. HSE06's thermodynamic levels in two silicate glasses failed against redox potentials in melts: under 80% of pairs were in order, and changes were worse than predicting none. A melt compensates each charge and these cells don't, and the errors follow the defect's charge, by about 1 eV for each unit.", "definitions": "A level is the Fermi level at which two relaxed charges are equal in energy, whatever barrier lies between them. A vertical level keeps the atoms of its first charge, and has no attraction between electron and hole. Each method's edges are its own highest filled and lowest empty levels of the same cell with nothing added. They can be tail states, and they and the film's own traps can lie on the miscoordinated atoms that a fast quench leaves. U is the level at which a charge gains an electron less that at which it loses one. It is given only at sites where every carrier is on or beside the defect, so its mean needn't be the difference of the mean levels. A carrier counts as spread if under about half of it lies in a sphere of 15 atoms' volume. So small a cell can't hold a shallow, hydrogen-like state. A state with no unpaired electron is spin-restricted. Each method has its own state of each charge, which is the lowest that it found, except that one with a spread carrier has to be 0.7 eV lower to count, and one with a carrier trapped elsewhere 0.5 eV. Charges that weren't tried can be lower, as the film itself can trap further carriers. A bond is any contact within 0.45 Å of the covalent radii's sum that no third atom bridges at over 80°. Formation energies have the Fermi level at the method's own valence edge, and exchange atoms with fcc Al. They leave out what the glass itself gained, where undoing the defect shows a gain. An atom's spin or share is that in its Voronoi cell.", "charges_tried": ["−1", "−2", "−3"], "site": "6 of 6", "place_angstrom": [6.53, 1.86, 7.75], "bonds_of_the_Al_that_was_there_in_r2scan": "N at 1.83, N at 1.86, N at 1.91, N at 1.98 Å", "the_host_cells_atoms_by_number_of_bonds_in_r2scan": {"Al": {"4": 51, "5": 3}, "N": {"3": 1, "4": 49, "5": 4}}, "structure_before_relaxing_made_from_the_r2scan_host": {"lattice_angstrom": [[10.345, -0.01, -0.03], [-0.01, 10.449, 0.136], [-0.03, 0.136, 10.866]], "positions_angstrom": {"Al1": [2.64, 5.75, 8.43], "Al2": [3.62, 6.28, 2.15], "Al3": [2.04, 7.48, 6.22], "Al4": [5.3, 8.12, 1.53], "Al5": [7.94, 7.96, 10.66], "Al6": [5.84, 3.14, 5.08], "Al7": [6.92, 2.48, 2.46], "Al8": [7.65, 4.36, 9.12], "Al9": [9.34, 6.82, 5.36], "Al10": [10.36, 9.59, 3.05], "Al11": [4.44, 0.67, 1.73], "Al12": [5.62, 0.11, 3.79], "Al13": [2.45, 4.37, 10.92], "Al14": [2.85, 9.92, 7.93], "Al15": [1.67, 7.42, 3.79], "Al16": [7.8, 7.5, 7.73], "Al17": [8.33, 1.03, 4.96], "Al18": [0.64, 2.03, 5.98], "Al19": [1.8, 2.66, 8.92], "Al20": [5.23, 5.73, 10.55], "Al21": [6.14, 2.59, 10.86], "Al22": [9.36, 6.73, 2.47], "Al23": [0.4, 8.05, 8.86], "Al24": [0.54, 1.56, 3.34], "Al25": [3.15, 2.39, 3.88], "Al26": [5.68, 9.65, 6.61], "Al27": [4.69, 4.04, 8.49], "Al28": [10.06, 10.11, 10.99], "Al29": [8.53, 9.84, 7.49], "Al30": [0.27, 9.4, 5.95], "Al31": [2.78, 9.32, 10.89], "Al32": [9.11, 4.09, 4.35], "Al33": [3.48, 5.15, 5.01], "Al34": [10.17, 5.59, 10.41], "Al35": [7.68, 0.61, 10.3], "Al36": [5.56, 6.44, 7.21], "Al37": [9.65, 2.34, 0.02], "Al38": [3.6, 1.76, 6.74], "Al39": [4.8, 7.65, 4.52], "Al40": [7.97, 4.5, 6.61], "Al41": [4.19, 0.7, 9.64], "Al42": [6.62, 5.7, 3.8], "Al43": [1.18, 4.6, 2.5], "Al44": [5.08, 8.02, 9.23], "Al45": [2.92, 10.09, 4.82], "Al46": [0.63, 4.9, 7.14], "Al47": [1.4, 7.38, 0.96], "Al48": [4.95, 3.97, 2.18], "Al49": [7.71, 8.61, 4.57], "Al50": [1.81, 1.55, 1.06], "Al51": [8.36, 4.76, 1.29], "Al52": [7.67, 10.29, 2.05], "Al53": [9.46, 1.95, 8.0], "N54": [5.98, 4.13, 9.87], "N55": [0.46, 7.91, 2.46], "N56": [3.27, 7.87, 1.24], "N57": [9.7, 2.33, 4.52], "N58": [6.03, 7.5, 10.78], "N59": [3.22, 0.49, 0.4], "N60": [3.07, 8.22, 4.76], "N61": [5.84, 9.87, 2.08], "N62": [0.7, 6.13, 8.79], "N63": [7.28, 4.28, 4.94], "N64": [0.55, 7.65, 5.19], "N65": [1.05, 10.38, 4.45], "N66": [7.84, 1.72, 0.98], "N67": [8.13, 6.94, 3.87], "N68": [2.37, 2.3, 5.52], "N69": [3.87, 0.68, 3.49], "N70": [0.99, 8.83, 10.5], "N71": [4.44, 6.21, 8.76], "N72": [2.98, 4.07, 9.14], "N73": [9.6, 5.1, 5.93], "N74": [1.31, 5.5, 0.75], "N75": [8.6, 8.37, 6.25], "N76": [0.31, 0.53, 1.61], "N77": [4.03, 4.94, 0.94], "N78": [1.45, 8.81, 7.45], "N79": [6.04, 1.22, 9.56], "N80": [8.82, 8.44, 8.93], "N81": [5.07, 6.1, 5.5], "N82": [7.96, 3.04, 7.82], "N83": [8.89, 6.48, 0.65], "N84": [5.23, 2.29, 1.53], "N85": [1.81, 2.74, 2.59], "N86": [3.94, 10.38, 6.47], "N87": [1.17, 2.86, 10.68], "N88": [6.04, 8.19, 7.69], "N89": [8.58, 10.01, 3.69], "N90": [6.69, 1.64, 4.13], "N91": [2.9, 1.29, 8.42], "N92": [3.86, 9.33, 9.39], "N93": [2.34, 5.64, 6.58], "N94": [5.27, 6.83, 2.89], "N95": [7.3, 5.74, 7.82], "N96": [5.13, 2.9, 6.97], "N97": [8.31, 9.46, 0.56], "N98": [9.69, 4.82, 2.73], "N99": [4.41, 3.75, 4.01], "N100": [9.81, 0.56, 6.61], "N101": [7.1, 0.41, 6.77], "N102": [9.38, 1.06, 9.64], "N103": [6.82, 4.38, 2.23], "N104": [5.96, 9.05, 4.88], "N105": [8.92, 4.17, 10.49], "N106": [0.53, 3.06, 7.61], "N107": [2.39, 5.72, 3.46]}}, "gap_in_hse06_ev": 3.47, "gap_in_r2scan_ev": 2.75, "levels": [{"charges": "−1/−2", "above_valence_edge_in_hse06_ev": 0.45, "below_conduction_edge_in_hse06_ev": 3.02, "above_valence_edge_in_r2scan_ev": 0.02}, {"charges": "−2/−3", "above_valence_edge_in_hse06_ev": 1.38, "below_conduction_edge_in_hse06_ev": 2.09, "above_valence_edge_in_r2scan_ev": 0.89}], "vertical_levels": [{"from_charge": "−2", "to_charge": "−3", "above_valence_edge_in_hse06_ev": 2.59, "below_conduction_edge_in_hse06_ev": 0.88}, {"from_charge": "−3", "to_charge": "−2", "above_valence_edge_in_hse06_ev": 0.65, "below_conduction_edge_in_hse06_ev": 2.82}], "u_by_charge_in_hse06_ev": {"−2": 0.93}, "states_in_hse06": [{"charge": "−1", "unpaired_electrons": 0, "carriers": "on or beside the defect", "lowest_of_the_charges_tried_at_fermi_levels": "below 0.45 eV", "formation_energy_in_r2scan_ev": 7.06, "correction_included_in_hse06_ev": 0.27, "Al_atoms_that_moved_over_1.2_angstrom_and_may_have_moved_the_defect": 1, "new_bonds_between_anions": ["N100–N101 at 1.60 Å"], "other_minima": [{"uncorrected_energy_over_this_in_hse06_ev": 0.52, "unpaired_electrons": 0}], "unpaired_electrons_tried_in_either_method": [0, 2], "starts": {"HSE06": 3, "r²SCAN": 23}, "largest_force_ev_per_angstrom": 0.023, "relaxed_positions_of_atoms_that_moved_over_0.15_angstrom": {"Al1": [2.84, 5.54, 8.35], "Al8": [7.66, 4.6, 9.23], "Al10": [10.36, 9.72, 2.88], "Al16": [7.83, 7.75, 7.67], "Al17": [8.44, 1.1, 4.74], "Al18": [0.64, 2.06, 6.23], "Al20": [5.04, 5.64, 10.34], "Al23": [0.48, 7.89, 8.86], "Al24": [0.95, 1.68, 3.86], "Al25": [3.3, 2.43, 3.83], "Al26": [5.35, 9.47, 6.57], "Al27": [5.95, 2.84, 8.27], "Al28": [9.95, 9.96, 10.87], "Al29": [9.07, 10.07, 8.11], "Al30": [0.22, 9.23, 5.9], "Al35": [7.48, 0.63, 10.26], "Al36": [5.55, 6.5, 7.36], "Al37": [9.61, 2.18, 0.08], "Al40": [7.87, 4.7, 6.64], "Al41": [4.03, 0.83, 9.62], "Al44": [5.03, 8.13, 9.31], "Al53": [9.08, 2.22, 7.96], "N57": [9.81, 2.36, 4.63], "N65": [1.06, 10.28, 4.34], "N68": [2.24, 2.16, 5.36], "N71": [4.34, 6.48, 8.8], "N76": [0.17, 0.5, 1.31], "N79": [5.86, 1.37, 9.58], "N81": [5.05, 6.2, 5.64], "N82": [7.71, 3.33, 7.88], "N86": [3.77, 10.31, 6.46], "N88": [6.07, 8.4, 7.79], "N91": [2.73, 1.29, 8.34], "N95": [7.33, 5.98, 7.89], "N96": [5.1, 2.65, 6.69], "N97": [8.18, 9.44, 0.47], "N100": [10.16, 0.39, 6.69], "N101": [8.63, 0.86, 6.63], "N102": [9.15, 0.96, 9.42], "N106": [0.37, 3.11, 7.7]}}, {"charge": "−2", "unpaired_electrons": 1, "carriers": "on or beside the defect", "lowest_of_the_charges_tried_at_fermi_levels": "above 0.45 eV and below 1.38 eV", "formation_energy_in_r2scan_ev": 7.08, "correction_included_in_hse06_ev": 0.95, "Al_atoms_that_moved_over_1.2_angstrom_and_may_have_moved_the_defect": 1, "atoms_with_most_spin": [{"atom": "N72", "spin": 0.76, "from_where_the_vacancy_was_made_angstrom": 4.7, "bonds": "Al at 1.82, Al at 1.84, Al at 1.85 Å"}], "other_minima": [{"uncorrected_energy_over_this_in_hse06_ev": 0.18, "unpaired_electrons": 1}, {"uncorrected_energy_over_this_in_hse06_ev": 0.3, "unpaired_electrons": 1}, {"uncorrected_energy_over_this_in_hse06_ev": 3.16, "unpaired_electrons": 1, "carriers": "some trapped elsewhere in the film"}], "unpaired_electrons_tried_in_either_method": [1], "starts": {"HSE06": 4, "r²SCAN": 13}, "largest_force_ev_per_angstrom": 0.027, "relaxed_positions_of_atoms_that_moved_over_0.15_angstrom": {"Al22": [9.32, 6.56, 2.44], "Al27": [6.48, 1.88, 7.65], "Al36": [5.47, 6.35, 7.32], "Al51": [7.79, 4.85, 0.75], "N54": [6.37, 4.43, 10.33], "N71": [4.33, 6.38, 8.86], "N72": [2.8, 4.17, 9.26], "N96": [5.2, 2.67, 6.65], "N98": [9.82, 4.85, 2.93]}}, {"charge": "−3", "unpaired_electrons": 0, "lowest_of_the_charges_tried_at_fermi_levels": "above 1.38 eV", "formation_energy_in_r2scan_ev": 7.97, "correction_included_in_hse06_ev": 1.82, "Al_atoms_that_moved_over_1.2_angstrom_and_may_have_moved_the_defect": 1, "unpaired_electrons_tried_in_either_method": [0], "starts": {"HSE06": 2, "r²SCAN": 8}, "largest_force_ev_per_angstrom": 0.014, "relaxed_positions_of_atoms_that_moved_over_0.15_angstrom": {"Al1": [2.78, 5.6, 8.4], "Al20": [5.02, 5.7, 10.39], "Al22": [9.33, 6.54, 2.43], "Al27": [6.47, 1.88, 7.64], "Al51": [7.74, 4.87, 0.72], "N54": [6.35, 4.44, 10.31], "N71": [4.34, 6.45, 8.81], "N96": [5.2, 2.65, 6.63], "N98": [9.83, 4.84, 2.93]}}]}